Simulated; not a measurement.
{"conductor": "Pt (fcc)", "space_group": "Fm-3m (225)", "shape": "a free-standing (111) film", "atoms_in_the_bare_cut's_repeat": "Pt3", "cover_on_the_upper_face": "N", "nominal_thickness_nm_at_PBEsol's_lattice": 0.68, "series": ["The (111) films of Pt (fcc), with N on the upper face", "Covers on the 0.68 nm (111) film of Pt (fcc)"], "about": "The ballistic conductance counts the channels that are open along the current, with the atoms at rest. It's the most that this perfect periodic structure could pass, with ideal contacts, and isn't a resistivity: a real line conducts far less once it's longer than a mean free path, and roughness can scatter its surface's states most.", "method": "Plane-wave PAW DFT in VASP, in PBEsol, r²SCAN, RPBE and PBEsol+SOC, at 450 eV, with the datasets N and Pt, about 13 Å of vacuum and no dipole correction. The structure is PBEsol's, and in r²SCAN and RPBE it's scaled evenly to that method's own bulk volume, without being relaxed again. PBEsol+SOC adds spin–orbit coupling to PBEsol's converged potential, without further self-consistency. The self-consistent run, which gives the work function, has a Gaussian smearing of 0.06 eV, and k-points that span 60 Å or more. In its fixed potential we took the bands and their slopes at 1498 k-points in PBEsol, on a mesh that is 3 times as fine near the Fermi level. Our own script then continued each level linearly across its cell of that mesh, found the chemical potential at 300 K, and averaged the number of open channels over the electrons' energies. The bulk's values are calculated likewise, along the same direction. The nominal thickness is that of a layer that holds the conductor's atoms at the bulk's mean volume for an atom. The adsorption energy is over the bare film and half of a molecule of N2, at 0 K and with no zero-point energy, so a negative one binds. 1 fΩ m² is 10⁻¹⁵ Ω m², and one quantum is 77.5 µS.", "structure_found_by": "It's a flat cut through the crystal. It keeps PBEsol's bulk lattice along its plane, in the shortest repeat. PBEsol relaxed all its atoms, both as cut and from a shaken start with no symmetry. The shaken one ended no lower, to within 4 meV, so PBEsol then relaxed the other. Longer repeats and other packings weren't searched, so it needn't be the lowest form, and a real film might reconstruct or break up. One N atom in each 2 of those repeats was then set on the upper face at 6 places in turn, and the whole film was shaken and relaxed in PBEsol. Those ended up to 0.25 eV apart, and PBEsol relaxed the lowest, in any symmetry that it nearly had and that cost it no energy. It did the same for the next that was over 0.02 eV higher, and this is the lower of the two. Other coverages, other orders and starts beneath the face weren't tried. The cover has one atom in every 2 repeats of the bare film, or 7.5 per nm². It's perfectly ordered, so it changes the bands but scatters nothing. Its atoms lie 2.8 Å apart, in rows that are 4.8 Å apart and run at 60° to [10-1] and 30° to [1-21]. PBEsol's relaxation has 0.1 eV of smearing, and k-points that span 40 Å or more. With those it also tried a start with parallel moments and one with mixed signs. No moment of 0.1 μB stayed that lowers the cell by 3 meV, so the final runs start with no spin.", "tests": "Our sums gave free electrons' exact conductance within 1% in one, two and three dimensions, but they can miscount at a node or a small gap, usually upwards, unless the mesh there is very fine. Several metals' bulk conductances are within about 1% of those that a second code, our DFT code, gave by another method, and CoSi's and CuAl2's within 3%. A finer mesh moved most tested bulks' by at most about 1%. In seven films, of Cu, Ru, Mo, NiAl, MoP, CoSi and NbAs, a cutoff of 600 eV, 5 Å more vacuum, denser k-points or a finer mesh for the bands moved r²SCAN's conductance by at most 1.1%, its excess energy by 0.4% and its work function by 0.03 eV (0.7%). ", "lab_check": "The conductance hasn't been checked against measurements. The work functions missed our check, on 24 clean faces of ten elements, in films of 1.5 nm or more, against Derry, Kern and Worth's recommended values (as arXiv:1902.07811 quotes them). On average r²SCAN's were 0.28 eV (5.9%) off, PBEsol's 0.20 eV (4.2%) and RPBE's 0.41 eV (8.7%), mostly too low, where our mark was 5%. Their changes between faces were 38 to 43% off, against a mark of 35%, though about 89% had the right sign.", "doubts": ["Some of these results are doubtful; see the notes after them."], "results": {"PBEsol": {"ballistic_conductance_along": {"[10-1]": {"in_quanta_of_2e2_over_h_per_nm_of_width": 8.17, "per_area_of_the_cross_section_per_fOhm_m2": 0.933, "the_bulk's_per_fOhm_m2": 2.14, "over_the_bulk's": 0.436, "over_the_bare_film's": 0.488, "quanta_with_the_chemical_potential_shifted_by_eV": {"-0.2": 10.3, "-0.1": 9.99, "+0.1": 7.79, "+0.2": 7.52}, "conductivity_over_the_bulk's_if_all_states_had_one_lifetime": 0.268}, "[1-21]": {"in_quanta_of_2e2_over_h_per_nm_of_width": 9.11, "per_area_of_the_cross_section_per_fOhm_m2": 1.04, "the_bulk's_per_fOhm_m2": 2.17, "over_the_bulk's": 0.481, "over_the_bare_film's": 0.576, "quanta_with_the_chemical_potential_shifted_by_eV": {"-0.2": 10.5, "-0.1": 10.5, "+0.1": 8.44, "+0.2": 7.99}, "conductivity_over_the_bulk's_if_all_states_had_one_lifetime": 0.322}}, "density_of_states_at_the_chemical_potential_per_eV_and_atom_of_the_conductor": 1.34, "the_bulk's_density_of_states": 2.0, "mean_of_the_two_faces'_work_functions_eV": 6.12, "adsorption_energy_eV_per_atom": 0.44}, "r²SCAN": {"lengths_scaled_by": 1.0068, "ballistic_conductance_along": {"[10-1]": {"in_quanta_of_2e2_over_h_per_nm_of_width": 7.97, "per_area_of_the_cross_section_per_fOhm_m2": 0.904, "the_bulk's_per_fOhm_m2": 2.03, "over_the_bulk's": 0.445, "over_the_bare_film's": 0.502, "quanta_with_the_chemical_potential_shifted_by_eV": {"-0.2": 10.3, "-0.1": 9.64, "+0.1": 7.69, "+0.2": 7.49}, "conductivity_over_the_bulk's_if_all_states_had_one_lifetime": 0.282}, "[1-21]": {"in_quanta_of_2e2_over_h_per_nm_of_width": 8.98, "per_area_of_the_cross_section_per_fOhm_m2": 1.02, "the_bulk's_per_fOhm_m2": 2.06, "over_the_bulk's": 0.495, "over_the_bare_film's": 0.596, "quanta_with_the_chemical_potential_shifted_by_eV": {"-0.2": 10.5, "-0.1": 10.6, "+0.1": 8.31, "+0.2": 7.99}, "conductivity_over_the_bulk's_if_all_states_had_one_lifetime": 0.338}}, "density_of_states_at_the_chemical_potential_per_eV_and_atom_of_the_conductor": 1.19, "the_bulk's_density_of_states": 1.97, "mean_of_the_two_faces'_work_functions_eV": 6.15, "adsorption_energy_eV_per_atom": 0.64}, "RPBE": {"lengths_scaled_by": 1.0189, "ballistic_conductance_along": {"[10-1]": {"in_quanta_of_2e2_over_h_per_nm_of_width": 7.97, "per_area_of_the_cross_section_per_fOhm_m2": 0.893, "the_bulk's_per_fOhm_m2": 2.01, "over_the_bulk's": 0.444, "over_the_bare_film's": 0.494, "quanta_with_the_chemical_potential_shifted_by_eV": {"-0.2": 10.3, "-0.1": 9.77, "+0.1": 7.58, "+0.2": 7.33}, "conductivity_over_the_bulk's_if_all_states_had_one_lifetime": 0.276}, "[1-21]": {"in_quanta_of_2e2_over_h_per_nm_of_width": 8.95, "per_area_of_the_cross_section_per_fOhm_m2": 1.0, "the_bulk's_per_fOhm_m2": 2.04, "over_the_bulk's": 0.491, "over_the_bare_film's": 0.585, "quanta_with_the_chemical_potential_shifted_by_eV": {"-0.2": 10.4, "-0.1": 10.4, "+0.1": 8.15, "+0.2": 7.65}, "conductivity_over_the_bulk's_if_all_states_had_one_lifetime": 0.333}}, "density_of_states_at_the_chemical_potential_per_eV_and_atom_of_the_conductor": 1.41, "the_bulk's_density_of_states": 2.21, "mean_of_the_two_faces'_work_functions_eV": 5.89, "adsorption_energy_eV_per_atom": 0.95}, "PBEsol+SOC": {"ballistic_conductance_along": {"[10-1]": {"in_quanta_of_2e2_over_h_per_nm_of_width": 7.6, "per_area_of_the_cross_section_per_fOhm_m2": 0.868, "the_bulk's_per_fOhm_m2": 1.76, "over_the_bulk's": 0.492, "over_the_bare_film's": 0.542, "quanta_with_the_chemical_potential_shifted_by_eV": {"-0.2": 8.34, "-0.1": 7.97, "+0.1": 7.58, "+0.2": 7.7}, "conductivity_over_the_bulk's_if_all_states_had_one_lifetime": 0.309}, "[1-21]": {"in_quanta_of_2e2_over_h_per_nm_of_width": 8.31, "per_area_of_the_cross_section_per_fOhm_m2": 0.949, "the_bulk's_per_fOhm_m2": 1.77, "over_the_bulk's": 0.535, "over_the_bare_film's": 0.609, "quanta_with_the_chemical_potential_shifted_by_eV": {"-0.2": 8.73, "-0.1": 8.49, "+0.1": 8.27, "+0.2": 8.13}, "conductivity_over_the_bulk's_if_all_states_had_one_lifetime": 0.395}}, "density_of_states_at_the_chemical_potential_per_eV_and_atom_of_the_conductor": 1.27, "the_bulk's_density_of_states": 1.74}}, "agreement_on_the_conductance_per_area": {"[10-1]": {"range_across_methods_as_percent_of_their_mean": 7, "it_is": "below the bulk's in every method"}, "[1-21]": {"range_across_methods_as_percent_of_their_mean": 9, "it_is": "below the bulk's in every method"}}, "inside_the_film": {"about": "In PBEsol. The shares of the conductance along [10-1] weigh each state by its projections on the atoms' spheres, which favour d orbitals.", "layers": 3, "spacings_of_the_top_layers_in_the_bulk_and_here_A": [[2.262, 2.33], [2.262, 2.297]], "the_cover": {"atoms_per_nm2": 7.5, "height_over_the_conductor's_highest_atom_A": 1.06, "bonds_within_1.25_times_its_shortest_A": {"Pt": [1.93, 1.97, 1.97]}, "percent_of_the_conductance": 3.0}, "percent_of_the_conductance_by_layer_from_the_top": [["Pt2", 17.9], ["Pt2", 38.0], ["Pt2", 41.0]]}, "structure_in_PBEsol": {"repeat_A": [[4.1548, 2.3988, 0.0], [-1.3849, 2.3988, 0.0]], "currents'_directions": {"[10-1]": [1.0, 0.0, 0.0], "[1-21]": [0.0, -1.0, 0.0]}, "atoms_A": [["Pt", 2.805, 1.625, 7.412], ["Pt", 1.394, 0.81, 9.783], ["Pt", -0.031, -0.013, 11.993], ["Pt", 4.212, 4.037, 7.439], ["Pt", 2.774, 3.206, 9.662], ["Pt", 1.309, 2.361, 12.111], ["N", 2.801, 1.623, 13.167]]}, "notes_on_the_results": {"doubts": ["In PBEsol the cover is unstable to its molecules at this coverage."]}, "run_times": ["PBEsol relaxation of a bulk crystal, in VASP, 2 runs (1 atoms): 8 to 11 s each on 16 vCPUs (AMD EPYC).", "PBEsol bands of a bulk crystal, in VASP (1 atoms): 111 s on 16 vCPUs (AMD EPYC).", "r²SCAN relaxation of a bulk crystal, in VASP, 2 runs (1 atoms): 14 to 28 s each on 16 vCPUs (AMD EPYC).", "r²SCAN bands of a bulk crystal, in VASP (1 atoms): 319 s on 16 vCPUs (AMD EPYC).", "RPBE relaxation of a bulk crystal, in VASP, 2 runs (1 atoms): 6 to 22 s each on 16 vCPUs (AMD EPYC).", "RPBE bands of a bulk crystal, in VASP (1 atoms): 39 s on 16 vCPUs (AMD EPYC).", "PBEsol bands with spin–orbit coupling of a bulk crystal, in VASP (1 atoms): 564 s on 16 vCPUs (AMD EPYC).", "PBEsol relaxation of a film, in VASP, 13 runs (3 to 7 atoms): 10 to 931 s each on 16 vCPUs (AMD EPYC, Intel Xeon).", "PBEsol single point of a film, in VASP, 7 runs (3 to 7 atoms): 21 to 149 s each on 16 vCPUs (AMD EPYC, Intel Xeon).", "PBEsol bands of a film, in VASP, 2 runs (3 to 7 atoms): 413 to 1,675 s each on 16 vCPUs (AMD EPYC).", "PBEsol single point of a bulk crystal, in VASP (1 atoms): 41 s on 16 vCPUs (AMD EPYC).", "r²SCAN bands of a film, in VASP, 2 runs (3 to 7 atoms): 404 to 2,743 s each on 16 vCPUs (AMD EPYC).", "r²SCAN single point of a bulk crystal, in VASP (1 atoms): 48 s on 16 vCPUs (AMD EPYC).", "RPBE bands of a film, in VASP, 2 runs (3 to 7 atoms): 185 to 1,603 s each on 16 vCPUs (AMD EPYC).", "RPBE single point of a bulk crystal, in VASP (1 atoms): 27 s on 16 vCPUs (Intel Xeon).", "PBEsol bands with spin–orbit coupling of a film, in VASP, 2 runs (3 to 7 atoms): 829 to 7,015 s each on 16 vCPUs (AMD EPYC, Intel Xeon).", "PBEsol relaxation of a film, in VASP, which ended unfinished, 4 runs (7 atoms): 789 to 1,537 s each on 16 vCPUs (AMD EPYC, Intel Xeon).", "PBEsol relaxation of a molecule, in VASP, 2 runs (2 atoms): 8 to 25 s each on 16 vCPUs (AMD EPYC, Intel Xeon).", "PBEsol single point of a molecule, in VASP (2 atoms): 11 s on 16 vCPUs (AMD EPYC).", "r²SCAN single point of a film, in VASP (3 atoms): 95 s on 16 vCPUs (Intel Xeon).", "r²SCAN relaxation of a molecule, in VASP, 2 runs (2 atoms): 21 to 35 s each on 16 vCPUs (AMD EPYC).", "r²SCAN single point of a molecule, in VASP (2 atoms): 20 s on 16 vCPUs (AMD EPYC).", "RPBE single point of a film, in VASP (3 atoms): 23 s on 16 vCPUs (Intel Xeon).", "RPBE relaxation of a molecule, in VASP, 2 runs (2 atoms): 7 to 18 s each on 16 vCPUs (AMD EPYC, Intel Xeon).", "RPBE single point of a molecule, in VASP (2 atoms): 19 s on 16 vCPUs (AMD EPYC)."]}